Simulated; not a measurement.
{"formula": "CuGa3As2Se2", "space_group": "P-4m2", "property": "point defect", "of": {"defect": "F on Se's site"}, "method": {"name": "r²SCAN supercell at one k-point, searched from several starting structures in PBEsol, corrected for its size, and set against HSE06's band edges", "program": "VASP 6.6.1, with our DFT code for the band edges and the permittivity, and pydefect 0.10.1 for the correction", "known_error": "Twenty donors' levels were 0.15 eV from measured ones on average, but the seven deeper than 0.1 eV were 0.4 off and the worst 1.4; formation energies were 0.5 eV off for Schottky and Frenkel pairs, nearly all in halides, and a like calculation of neutral oxygen vacancies was 0.8 eV off."}, "notes": ["Charges from +1 to −1 were calculated, in a supercell of 64 atoms whose images lie 11.2 Å apart. There, at one mean-value k-point, away from Γ, VASP relaxed nine defect structures with PBEsol, and then, with r²SCAN, the best at each charge that the defect held. A relaxation stops, often at its first step in the second functional, once it is predicted to gain under 4 meV more in the first or 8 meV in the second, and that gain is counted. One that runs out of steps may have up to 50 meV left. The size correction (after Kumagai and Oba) uses a static permittivity of 11.5 to 12.3 by axis, from our DFT code's perturbation theory with r²SCAN. That functional gives this crystal a direct gap of only 0.30 eV, so the permittivity is a rough one, from a coarse k-mesh that avoids the points of high symmetry.", "F₂ is taken as no richer than at 1000 K and 1 bar, and all else is at 0 K.", "Only the nearest neighbours are listed, so longer bonds may be left out.", "The remaining notes are on the crystal's structure and ground state.", "r²SCAN puts Cu's and Ag's filled d levels too high, so such a compound's gap is typically 0.6 to 1.1 eV too narrow, and can close."], "caution": "Some of these results are doubtful; see the notes after them.", "structure": {"cell": {"a": 3.976, "c": 11.282}, "sites": [["Cu", "1a", 0, 0, 0], ["Ga", "1d", 0, 0, 0.5], ["Ga", "2f", 0.5, 0.5, 0.2484], ["As", "2g", 0, 0.5, 0.3737], ["Se", "2g", 0, 0.5, 0.8801]], "relaxed_in": "r²SCAN", "starting_structure": "a calculated one, made by putting other elements into a structure from the Materials Project or the Crystallography Open Database and relaxing it with the learned potential PET-OMat"}, "values": {"host_band_gap_eV": 0.97, "stable_charges": [1, -1], "transition_levels": [{"charges": "+1/-1", "above_valence_band_eV": 0.81, "below_conduction_band_eV": 0.16}], "formation_energy_with_fermi_level_at_valence_band_top_eV": {"+1": 1.22, "0": 2.19, "-1": 2.84}, "formation_energy_with_fermi_level_in_mid_gap_eV": 1.7, "growth_for_these_energies": {"favours_the_defect": "most", "chemical_potentials_from_elements_at_0_K_eV": {"F": -3.71, "Se": -0.91}, "in_equilibrium_with": ["the phases into which the crystal would decompose, in its place", "elemental Cu", "solid GaAs from the Materials Project", "solid GaF₃ from the Materials Project", "solid GaSe from the Materials Project"]}}, "ground_state": {"method": "r²SCAN", "program": "our DFT code", "energy_above_hull_meV_per_atom": 9, "magnetic_order": "none"}, "notes_on_the_results": {"notes": ["Aligned by the mean electrostatic potential, HSE06's valence-band top lies 0.48 eV below r²SCAN's, and its conduction-band bottom 0.20 eV above r²SCAN's, whose gap is 0.29 eV with the supercell's settings. Unless it is said below, a deep level stays put while those edges move, so its depth changes by that edge's shift.", "The level (+1/−1) takes more than one electron at once (negative U), and there the charge 0 lies 0.16 eV higher.", "At a charge of +1, it has 2 Ga at 2.02 to 2.05 Å, where Se had 2 Cu at 2.40 Å and 2 Ga at 2.46 Å (of which 2 Cu are now 3.54 to 3.59 Å away), and lies 0.9 Å off the site. At a charge of −1, it has 2 Ga at 1.85 to 2.45 Å, where Se had 2 Cu at 2.40 Å and 2 Ga at 2.46 Å (of which 2 Cu are now 2.95 Å away), and lies 0.9 Å off the site, and one Ga atom has moved 1.0 Å towards the defect's site.", "These energies put the crystal 9 meV per atom above its competing phases of other formulas, which is within the functional's error, so it is taken as level with them, which narrows the chemical potentials' range or fixes them.", "The following capture's numbers are only for information, and aren't settled, since its level may in truth be shallow. At a charge of −1 the defect can capture a hole from the valence-band top, which frees 0.65 eV. The atoms then move, by 13.6 amu^½ Å in mass-weighted distance, and give 0.29 eV to phonons, so the emission peaks at 0.36 eV. Of that relaxation, 0.03 eV is the correction for the cell's size, mostly for the ions' polarisation beyond it. The motion and its forces are only those within the cell. By the forces that set off that motion, the phonons' mean energy is 8 meV, and so the Huang–Rhys factor is 36. That makes the band 0.11 eV wide at half its height in the cold, and 0.29 eV at 300 K. The two states' parabolas cross 0.11 eV up, which is the classical barrier to capture without light. Any error in HSE06's gap passes into these energies. This capture is at the level (0/−1), 0.65 eV above the valence-band top and 0.32 eV below the conduction-band bottom. That isn't among the levels above, since the state at a charge of 0 misses being stable by 0.16 eV where it comes nearest. In that state, with one unpaired electron and 41% of the atoms' spin on one Ga, it has 2 Ga at 1.91 to 2.18 Å, where Se had 2 Cu at 2.40 Å and 2 Ga at 2.46 Å (of which 2 Cu are now 3.41 to 3.44 Å away), and lies 0.8 Å off the site.", "Not every starting structure settled in the search for a distortion that traps an electron at a charge of +1, so a lower state at a charge of 0 may have been missed."]}, "run_times": {"this_property": ["Our DFT code, r²SCAN single point (8 atoms, 50 k-points): 9 s on 4 vCPUs (AMD EPYC).", "Our DFT code, HSE06 single point with band energies, 2 runs (8 atoms, 147 k-points): 71 s (bands at 2 k-points) and 2.4 min (bands at 5 k-points) on 16 vCPUs (AMD EPYC).", "Our DFT code, HSE06 single point (8 atoms, 147 k-points): 47 s on 16 vCPUs (AMD EPYC).", "Our DFT code, r²SCAN single point with band energies (8 atoms, 150 k-points, bands at 4 k-points): 14 s on 4 vCPUs (AMD EPYC).", "Our DFT code, r²SCAN DFPT permittivity and Born charges with their ground state (8 atoms, 50 k-points): 4.5 min on 4 vCPUs (AMD EPYC).", "Our DFT code, r²SCAN DFPT Γ-point phonons with their ground state (8 atoms, 50 k-points): 24 min on 4 vCPUs (AMD EPYC).", "pydefect, finite-size charge corrections, 9 runs: 2 s each on 4 vCPUs, summing to 18 s.", "Its runs, timed or not, include those on the perfect crystal, and any on an element, but not those behind its hull of competing phases."]}}